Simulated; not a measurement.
{"formula": "Sr4Pt2Al3", "space_group": "C2/m", "property": "electric field gradients and quadrupole couplings", "method": {"name": "r²SCAN", "program": "dft", "known_error": "These runs use's own PAW data, which differ from the ground state's."}, "notes": ["The gradients are for atoms at rest. Vzz is the tensor's principal value of largest size. A coupling is the size of eQVzz/h, for the isotope's tabulated quadrupole moment Q (Stone, IAEA, INDC(NDS)-0833, 2021). A site's number counts its element's sites in the structure's order.", "Spin–orbit coupling is left out, which can move the gradients at and beside Pt. In our tests it moved some heavy elements' by next to nothing, and Bi's in Bi₂Se₃ by over half.", "We haven't compared a gradient at Pt with measurement, so the known error doesn't cover it."], "caution": "Some of these results are doubtful; see the notes after them.", "values": {"sites": {"Sr1": {"Vzz_1e21_V_per_m2": 5.42, "asymmetry": 0.82, "isotope": "87Sr", "quadrupole_coupling_size_MHz": 39.9, "highest_NQR_line_MHz": 6.28}, "Sr2": {"Vzz_1e21_V_per_m2": -5.1, "asymmetry": 0.29, "isotope": "87Sr", "quadrupole_coupling_size_MHz": 37.6, "highest_NQR_line_MHz": 6.23}, "Pt": {"Vzz_1e21_V_per_m2": 14.3, "asymmetry": 0.19, "Vzz_axis": "at 72° to its shortest bond (to Al)"}, "Al1": {"Vzz_1e21_V_per_m2": 3.59, "asymmetry": 0.45, "isotope": "27Al", "quadrupole_coupling_size_MHz": 12.7, "highest_NQR_line_MHz": 3.68}, "Al2": {"Vzz_1e21_V_per_m2": 1.88, "asymmetry": 0.56, "isotope": "27Al", "quadrupole_coupling_size_MHz": 6.68, "highest_NQR_line_MHz": 1.9}}}, "structure": {"cell": {"a": 16.842, "b": 4.109, "c": 7.629, "beta": 108.25}, "sites": [["Sr", "4i", 0.232, 0, 0.1892], ["Sr", "4i", 0.4203, 0, 0.6149], ["Pt", "4i", 0.4137, 0, 0.0513], ["Al", "2a", 0, 0, 0], ["Al", "4i", 0.0956, 0, 0.7616]], "relaxed_in": "r²SCAN", "starting_structure": "a calculated one from the Alexandria database"}, "ground_state": {"method": "r²SCAN", "program": "dft", "energy_above_hull_meV_per_atom": 87, "magnetic_order": "none"}, "notes_on_the_results": {"notes": ["At Pt, a coarser mesh of k-points changes the gradient by 6%.", "By Löwdin's projections in the DFT code, Pt's d orbitals hold 9.07 electrons, and dxy + dx²−y² − (dxz + dyz)/2 − dz² is −0.09, with z along the axis of Vzz. These counts move charge from anions to cations, so they compare only between sites with like neighbours, and to about 0.03 electron. A positive imbalance makes Vzz more positive, but uneven p orbitals, which aren't counted, often outweigh it.", "The gradient at Pt is what is left of large parts that cancel.", "At Sr1, Sr2, Al1 and Al2, a coarser mesh of k-points may change the gradient by up to a quarter, or by 0.04 × 10²¹ V/m² where it is small.", "Where the asymmetry is near 1, Vzz's sign and axis say little."]}, "run_times": {"this_property": ["r²SCAN single point with electric field gradients (9 atoms, 1,760 k-points): 62 s on 16 vCPUs (Intel Xeon).", "r²SCAN single point with electric field gradients on a coarser k-mesh as a check (9 atoms, 864 k-points): 2.2 min on 4 vCPUs (Intel Xeon).", "r²SCAN single point (9 atoms, 405 k-points): 7 s on 16 vCPUs (AMD EPYC).", "Together these used 27 vCPU-minutes."]}}